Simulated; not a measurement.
{"formula": "CoSe2", "space_group": "Pa-3", "property": "sound speeds, the Debye temperature, and rough estimates of the thermal conductivity", "method": {"name": "Christoffel's equation for sound, starting from the crystal as relaxed in PBE+D3", "program": "dft", "run_in": "PBE+D3", "by_quantity": ["Debye temperature, longitudinal speed of sound, transverse speed of sound: PBE+D3, from the elastic constants"], "in_general": "The elastic constants, from strained cells in the ground state's own method, give the speeds and the Debye temperature. Cahill's model gives the conductivity of a glass, and Slack's formula a rough one for the crystal, with no scattering calculated and the anharmonicity guessed from Poisson's ratio. In our test on 51 measured crystals, with r²SCAN's elastic constants, Slack's was typically off by a factor of 2.6, either way. The ground state's own program gives the stresses. Our own scripts fit the elastic constants to them, and apply the published formulas.", "caveats": ["The ground state's runs didn't search the filling of the open d or f shell, so a state of lower energy, perhaps with a gap, may have been missed."]}, "values": {"longitudinal_sound_speed_of_a_polycrystal_in_km/s": 5.27, "shear_sound_speed_of_a_polycrystal_in_km/s": 3.15, "Debye_mean_of_the_sound_speeds_in_km/s": 3.47, "highest_sound_speed_in_any_direction_in_km/s": 5.51, "lowest_sound_speed_in_any_direction_in_km/s": 2.96, "acoustic_impedance_of_a_polycrystal_in_MRayl": 39.5, "Debye_temperature_from_the_elastic_constants_in_K": 410, "least_lattice_thermal_conductivity_at_300_K_by_Cahill's_model_in_W/(m_K)": 0.91, "lattice_thermal_conductivity_at_300_K_by_Slack's_formula_in_W/(m_K)": null}, "structure": {"cell": {"a": 5.772}, "sites": [["Co", "4a", 0, 0, 0], ["Se", "8c", 0.373, 0.373, 0.373]], "relaxed_in": "PBE+D3", "starting_structure": "a measured one from the Crystallography Open Database"}, "notes_on_the_results": {"notes": ["Sound, from the elastic constants by the DFT code's PBE+D3: in a polycrystal 5.27 km/s lengthwise and 3.15 in shear, from a bulk modulus of 109 GPa, a shear modulus of 74.1 GPa and a density of 7.49 g/cm³. Its acoustic impedance is 39.5 MRayl.", "The three waves' speeds in km/s are 5.51, 2.96 and 2.96 along a. Over all directions they range from 2.96 to 5.51.", "Debye temperature: 410 K, from a mean speed of 3.47 km/s, which is over the single crystal's directions and weights the slowest waves most.", "Cahill's model gives 0.91 W/(m K) at 300 K for the conductivity that its lattice would have as a glass, which is roughly the least that it could have.", "In PBE+D3 it is a metal, whose electrons carry and scatter heat, so Slack's estimate is left out."]}, "run_times": {"this_calculation": ["PBE+D3 relaxation in a fixed cell for the elastic constants, 3 runs (12 atoms, 12×12×12 k-mesh, spin-polarised): from 41 s (1 step) to 12 min (4 steps) on 16 vCPUs, summing to 24 min."]}}